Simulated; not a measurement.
{"formula": "K3NaPu2Se6", "space_group": "C2/m", "property": "magnetic ordering temperature, exchange couplings and magnons", "method": {"name": "r²SCAN linear response, with a classical Monte Carlo", "program": "The DFT code and UppASD 6.0.2", "known_error": "Our tests had too few crystals with such spins to give its error."}, "notes": ["These values belong to the calculated collinear order, which may well not be the real one, and another order would have others.", "The spins are turned slightly, with all the electrons free to relax, and the energy is mapped on E = −Σ J e·e over pairs of unit vectors, so a positive J favours parallel spins.", "The response is on a k-mesh of 45 points, with 252 empty bands and a smearing of 0.05 eV.", "The Curie–Weiss temperature is much rougher than an ordering temperature, and can have the wrong sign where couplings compete.", "With the same couplings, quantum spins S would have mean-field and Curie–Weiss temperatures (S + 1)/S times as large as these classical ones.", "An element's sites are numbered as they come in the structure.", "The remaining notes are on the crystal's structure and ground state.", "A partly filled 5f shell has several states in r²SCAN, and a calculation can end in one that is up to 0.1 eV per atom above the lowest, with another gap and another ranking of the magnetic orders.", "r²SCAN puts the filled 5f levels of plutonium too high and the empty ones too low, so the real gap may be much wider than r²SCAN's.", "r²SCAN+rVV10 can choose the wrong magnetic order, or give one to a crystal that really has none."], "caution": "Some of these results are doubtful; see the notes after them.", "values": {"neel_temperature_K": null}, "structure": {"cell": {"a": 7.441, "b": 12.89, "c": 7.744, "beta": 108.62}, "sites": [["K", "2a", 0, 0, 0], ["K", "4g", 0, 0.342, 0], ["Na", "2d", 0, 0.5, 0.5], ["Pu", "4h", 0, 0.1675, 0.5], ["Se", "4i", 0.2156, 0, 0.7008], ["Se", "8j", 0.2453, 0.3233, 0.7052]], "relaxed_in": "r²SCAN+rVV10", "starting_structure": "a calculated one from the Alexandria database"}, "ground_state": {"method": "r²SCAN+rVV10", "program": "dft", "energy_above_hull_meV_per_atom": 10, "magnetic_order": "antiferromagnetic", "kind_of_order_is_decided_in_this_method": false}, "notes_on_the_results": {"notes": ["Because of the f moments of Pu, none of the figures below is given as a value.", "In this calculation it is an insulator, with a gap of 0.40 eV. That is judged on a k-mesh, between whose points so narrow a gap may close. Its spins are Pu 4.01 μB, with what they induce around them. The moments on Se1 (0.12 μB) and Se2 (0.13 μB) count as induced, and not as spins. Spin–orbit coupling is left out, and the functional describes the f moments of Pu badly, so what follows may be far from the truth.", "The chief couplings in meV, each with the first atom's number of such neighbours and how their spins lie: Pu–Pu +16.1 (2 at 4.28 Å, parallel), +17.1 (1 at 4.32 Å, parallel), +0.14 (6 at 7.44 Å, parallel), −0.14 (2 at 8.86 Å, opposed), −0.10 (2 at 8.86 Å, opposed).", "All of one atom's couplings add up to: Pu +50.6 meV. In such a sum each counts as positive where it favours this order. The model fades them out between 7 and 14 Å, and each sum is of the faded ones, though the chief couplings are given whole. In the model, parallel spins lie 0.67 meV per spin above this order, with the structure held.", "In the model this order is stable against every small turn, so no spiral, canting or other order lies lower.", "In a classical Monte Carlo (UppASD) it orders at 91 K, against 196 K in mean field. In one direction its order has next to no stiffness, since its layers or chains are hardly coupled or since couplings cancel, and a lone layer or chain of such spins never quite orders. So the Monte Carlo's figure is only an estimate: the temperature at which the order spreads across the finite sample that was simulated, or across one of its layers. Whether and where the real crystal orders would depend on its anisotropy and on quantum fluctuations, which are left out. The Curie–Weiss temperature is +191 K for these classical spins.", "Magnons, by UppASD's linear spin-wave theory without anisotropy: their band is 49 meV wide, and long waves travel at 1.4 km/s in the fastest direction and 0.37 in the slowest.", "The remaining notes are on the crystal's structure and ground state.", "The ground state's moments on plutonium are the spins alone, without the orbital moments that spin–orbit coupling brings. The real moments on plutonium, and their order, may be quite different, or they may vanish.", "The magnetic order is undecided, since the states that were compared may fill their orbitals differently.", "An earlier run with moments ended about 19 meV per atom below the ground state that is given, in a state of the electrons that the final runs didn't find again. So the crystal's energy is probably too high by about that, and the differences between its magnetic orders are in doubt.", "The ground state's band edges weren't searched for again with spin–orbit coupling, so its gap with that may be too wide."]}, "run_times": {"this_property": ["r²SCAN single point (24 atoms, 30 k-points, spin-polarised, light settings): 70 s on 16 vCPUs (Intel Xeon).", "r²SCAN single point with exchange couplings (24 atoms, 45 k-points, spin-polarised): 12 min on 32 vCPUs (Intel Xeon).", "UppASD, classical Heisenberg Monte Carlo temperature scan with the model's ground state and spin waves (4 spins and 120 couplings per cell, supercells of some thousands of spins): 37 s on 16 vCPUs (Intel Xeon).", "Together these used 6.9 vCPU-hours."]}}